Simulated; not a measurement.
{"formula": "Na2MnSiO4", "space_group": "Pc", "property": "electric field gradients and quadrupole couplings", "method": {"name": "r²SCAN+U (U = 1.7 eV on Mn)", "program": "dft", "known_error": "In our tests on 74 crystals, none a known magnet or with a U, 83 quadrupole couplings lay typically 10% from the measured ones, but small ones can be far off, and in four salts with nearly degenerate d orbitals Fe's Mössbauer splittings were mostly 1.6 to 3 times too large."}, "notes": ["The gradients are for atoms at rest. Vzz is the tensor's principal value of largest size. A coupling is the size of eQVzz/h, for the isotope's tabulated quadrupole moment Q (Stone, IAEA, INDC(NDS)-0833, 2021). A site's number counts its element's sites in the structure's order.", "The gradients are those of the magnetic state, whose order, uneven filling of the orbitals or slight distortion can give a site a gradient or an asymmetry that the structure's symmetry forbids. Where it makes a site's atoms differ, the largest is given. An NQR line leaves out the hyperfine field of that order, which would split it.", "The remaining notes are on the crystal's structure and ground state.", "In our tests on oxides of divalent Mn or Ni, the gap in r²SCAN with a U was mostly too narrow, by up to 1.8 eV.", "r²SCAN+U can choose the wrong magnetic order, or give one to a crystal that really has none."], "caution": "Some of these results are doubtful; see the notes after them.", "values": {"sites": {"Na1": {"Vzz_1e21_V_per_m2": 0.76, "asymmetry": 0.95, "Vzz_axis": "at 56° to its shortest bond (to O)", "isotope": "23Na", "quadrupole_coupling_size_MHz": 1.9, "highest_NQR_line_MHz": 1.09}, "Na2": {"Vzz_1e21_V_per_m2": -0.43, "asymmetry": 0.48, "Vzz_axis": "at 34° to its shortest bond (to O)", "isotope": "23Na", "quadrupole_coupling_size_MHz": 1.09, "highest_NQR_line_MHz": 0.567}, "Mn": {"Vzz_1e21_V_per_m2": -1.11, "asymmetry": 0.9, "isotope": "55Mn", "quadrupole_coupling_size_MHz": 8.85, "highest_NQR_line_MHz": 2.38}, "Si": {"Vzz_1e21_V_per_m2": 0.134, "asymmetry": 0.58}, "O1": {"Vzz_1e21_V_per_m2": 5.0, "asymmetry": 0.31, "isotope": "17O", "quadrupole_coupling_size_MHz": 3.09, "highest_NQR_line_MHz": 0.912}, "O2": {"Vzz_1e21_V_per_m2": 4.9, "asymmetry": 0.46, "isotope": "17O", "quadrupole_coupling_size_MHz": 3.03, "highest_NQR_line_MHz": 0.877}, "O3": {"Vzz_1e21_V_per_m2": 5.14, "asymmetry": 0.27, "isotope": "17O", "quadrupole_coupling_size_MHz": 3.18, "highest_NQR_line_MHz": 0.941}, "O4": {"Vzz_1e21_V_per_m2": 4.95, "asymmetry": 0.35, "isotope": "17O", "quadrupole_coupling_size_MHz": 3.06, "highest_NQR_line_MHz": 0.898}}}, "structure": {"cell": {"a": 5.327, "b": 5.636, "c": 8.753, "beta": 127.24}, "sites": [["Na", "2a", 0, 0.1642, 0], ["Na", "2a", 0.2517, 0.3187, 0.7554], ["Mn", "2a", 0.7369, 0.3181, 0.2472], ["Si", "2a", 0.4858, 0.1843, 0.5016], ["O", "2a", 0.1601, 0.2036, 0.4811], ["O", "2a", 0.4206, 0.2959, 0.3075], ["O", "2a", 0.5884, 0.0953, 0.0224], ["O", "2a", 0.7641, 0.3312, 0.6946]], "relaxed_in": "r²SCAN+U (U = 1.7 eV on Mn)", "starting_structure": "a calculated one from the Open Quantum Materials Database"}, "ground_state": {"method": "r²SCAN+U", "program": "dft", "energy_above_hull_meV_per_atom": 0, "magnetic_order": "antiferromagnetic"}, "notes_on_the_results": {"notes": ["Where the asymmetry is near 1, Vzz's sign and axis say little."]}, "run_times": {"this_property": ["r²SCAN+U single point with electric field gradients (32 atoms, 120 k-points, spin-polarised): 76 s on 16 vCPUs (AMD EPYC)."]}}